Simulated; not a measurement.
{"material": "amorphous SiO₂/largely crystalline HfO₂ with an oxide layer of 50% Mo and 50% Pm", "family": "dipole layers between amorphous silica and largely crystalline hafnia", "design": {"dopant": "Mo", "codopant": "Pm", "share": 50}, "added_cations_1e14_per_cm2": {"Mo": 3.63, "Pm": 3.63}, "method": "Learned potentials made this structure. NEP89 quenched the two films, and PET-MAD relaxed them, and then, with every mass set to 25 u, melted the middle of the stack at 5000 K, held it at 3200 K for 4.5 ps, cooled it to 1400 K in 9 ps and then to 100 K, and relaxed it. r²SCAN in our DFT code at 500 eV (PAW, Γ point, dipole correction) then relaxed it for up to 12 steps, towards 0.12 eV/Å. Atoms tagged 0 stayed where the potentials put them, and those tagged 2 moved as one body. The undoped stacks' and crystalline oxides' values were calculated beforehand in our DFT code, with the same PAW files. A threshold shift is the vacuum step of a blank, which is the same stack with a layer of HfO₂, less this stack's. The learned potential is poor for open 4f shells, so it melted La in place of Pm, and only the DFT relaxation tells the two apart. There Pm is trivalent, with its 4f electrons held in the core, so their levels are left out of the gap.", "check_against_measurements": "This method missed its check: for six elements, differences between mean shifts were 0.32 V off, where 0.25 was allowed and predicting no change gives 0.44. That supports a large change's direction, and not its size. The other quantities are unchecked. No measured shift was compared for Mo. No measured shift was compared for Pm.", "limits": "There is no silicon channel, gate metal or fixed charge, and the layer was put at the interface by hand. The potentials have no explicit long-range electrostatics. PET-MAD's energies favour large dipoles more than r²SCAN's do, so it probably exaggerates differences between layers. The slab's free faces can set its gap. The melt's height is fixed by an assumed volume for each oxide, which the added thickness mostly repeats.", "note": "This is one small glass. Its step scatters from glass to glass by 0.6 to 1.2 V, depending on the layer, so only the mean of many is a prediction. A state's shares are as our DFT code divides it among the atoms, and another division would give other shares.", "caution": "Some of these results are doubtful; see the notes after them.", "zero_of_the_shifts": "The blank only adds HfO₂ to HfO₂, which should shift nothing, yet its vacuum step lies 0.26 ± 0.05 V from that of the stack with no layer, for an unknown cause. So the zero of these shifts is unsure by about that much, and those from the blank were mostly more negative than the measured ones.", "threshold_shift_of_all_cells_V": {"mean": -0.366, "standard_error": 0.074, "cells": 124, "mean_from_the_stack_with_no_layer": -0.095}, "r2SCAN": {"vacuum_step_hafnia_less_silica_eV": -1.322, "slab_gap_eV": 3.132, "highest_filled_state_shares": {"O": 0.95, "Si": 0.0, "Hf": 0.03, "Pm": 0.02, "Mo": 0.0}, "lowest_empty_state_shares": {"O": 0.4, "Si": 0.0, "Hf": 0.05, "Pm": 0.0, "Mo": 0.55}, "threshold_shift_V": -0.016, "largest_force_left_eV_per_angstrom": 0.045, "dopants": {"Mo": {"effective_coordination_number": 3.82, "oxygen_bond_angstrom": 1.789, "share_of_its_oxygens_on_Si": 0.06, "share_of_its_oxygens_on_Hf": 0.41}, "Pm": {"effective_coordination_number": 5.8, "oxygen_bond_angstrom": 2.399, "share_of_its_oxygens_on_Si": 0.27, "share_of_its_oxygens_on_Hf": 0.41}}, "Si_O_Si_bridges": 45, "oxygens_on_one_Si": 6, "O_O_bonds": 0}, "structure_from_the_learned_potentials": {"cell_angstrom": [10.5, 10.5, 31.0], "elements": "O Si O O O O Si O O O Si O O O Si O O Si O Si O Si O O O Si O Si Si O Si Si O O O O Si O O O O O Si O O O O O Si Si Si Si O O O O O O O O Si O O Si Si Si O O Si O Si O Hf O O O Hf Hf Hf O O O Hf Hf O O O Hf Hf O O Hf O O O O Hf O O Hf Hf Hf O O O O O O Hf O Hf O O O O O Hf O Hf Hf O Hf O Hf O O O O O O Hf O Hf O O O O O Hf Hf O O O O O Pm O Mo O O O O O O Pm O O Pm O O Mo Mo O O O O O Mo O Pm", "tags": "10101111011001011011101010001011110111000010000100101010010000010110110022222221112212211212111112211222112221112121212121212121221122121211121111111111111111111111111111", "positions_angstrom": [[7.888, 2.334, 13.872], [9.276, 6.598, 9.175], [2.143, 10.407, 11.355], [2.996, 5.014, 5.458], [8.862, 3.021, 10.424], [8.235, 8.45, 11.9], [0.938, 3.196, 13.195], [10.229, 10.015, 12.591], [1.563, 6.036, 7.189], [8.726, 6.229, 10.642], [0.806, 0.548, 11.95], [9.256, 2.443, 7.742], [2.486, 1.594, 9.182], [7.882, 10.205, 13.848], [8.118, 1.306, 7.631], [8.147, 0.566, 11.377], [4.104, 5.429, 12.66], [5.619, 5.34, 8.729], [4.532, 0.862, 10.921], [3.154, 0.475, 10.212], [9.768, 2.567, 18.11], [3.418, 9.474, 7.712], [3.986, 2.875, 12.301], [8.483, 7.932, 8.656], [5.671, 1.062, 13.3], [4.455, 5.193, 6.161], [5.246, 6.572, 5.798], [1.819, 4.564, 6.525], [6.965, 1.013, 14.277], [4.248, 5.209, 7.819], [5.186, 1.85, 11.98], [10.491, 2.958, 10.418], [2.185, 4.002, 13.798], [10.221, 3.551, 14.234], [0.328, 7.123, 9.121], [6.598, 6.456, 12.242], [8.578, 9.914, 12.413], [0.603, 3.736, 11.709], [0.644, 3.569, 9.03], [4.739, 2.2, 7.875], [10.146, 8.079, 6.747], [4.772, 8.794, 7.136], [8.181, 6.827, 12.069], [6.522, 4.073, 8.21], [7.016, 1.912, 6.597], [3.622, 9.763, 9.315], [6.17, 6.789, 8.257], [6.438, 2.562, 11.233], [5.922, 2.996, 7.119], [5.887, 7.631, 6.883], [7.707, 1.867, 10.515], [8.675, 8.676, 7.231], [1.125, 1.583, 13.187], [8.685, 10.321, 7.28], [0.234, 1.38, 10.692], [0.257, 4.085, 6.422], [2.465, 3.141, 7.046], [9.046, 6.298, 13.295], [2.119, 8.528, 7.565], [7.323, 1.287, 9.046], [10.026, 3.853, 7.876], [3.101, 0.407, 6.979], [5.366, 3.873, 5.859], [5.088, 6.312, 11.711], [0.922, 7.451, 7.628], [8.998, 2.71, 14.992], [8.342, 3.766, 16.041], [9.201, 5.213, 8.276], [3.777, 4.037, 13.396], [5.203, 5.531, 10.279], [3.167, 1.871, 7.727], [7.318, 8.254, 6.393], [9.764, 2.444, 24.012], [8.409, 9.447, 25.473], [3.158, 5.943, 25.483], [8.408, 5.943, 25.474], [9.776, 5.942, 24.006], [7.107, 4.191, 25.112], [9.776, 9.444, 24.004], [1.809, 9.35, 21.138], [1.704, 3.897, 19.341], [6.667, 7.437, 20.336], [1.862, 7.693, 25.113], [7.113, 7.694, 25.104], [1.816, 5.97, 21.23], [8.35, 0.707, 23.523], [5.959, 2.445, 25.541], [0.175, 2.469, 19.966], [8.43, 7.799, 21.352], [3.1, 4.186, 23.532], [9.463, 4.215, 19.945], [1.854, 0.695, 25.12], [9.077, 5.959, 21.929], [4.287, 2.411, 21.86], [4.637, 9.702, 18.247], [6.857, 2.978, 18.416], [5.604, 9.234, 20.251], [0.706, 2.444, 25.542], [5.629, 4.191, 23.728], [5.646, 2.505, 20.16], [2.869, 4.265, 21.382], [4.524, 5.944, 24.01], [0.38, 4.191, 23.73], [5.968, 5.949, 25.532], [1.649, 6.876, 13.647], [9.55, 2.44, 21.821], [3.112, 7.696, 23.528], [5.628, 0.698, 23.728], [4.512, 2.445, 24.019], [1.705, 2.507, 21.503], [2.822, 0.801, 21.392], [4.196, 4.107, 19.808], [5.969, 9.442, 25.534], [7.026, 2.339, 21.597], [5.639, 7.695, 23.716], [9.453, 0.701, 19.921], [7.107, 0.696, 25.111], [9.551, 7.964, 19.729], [4.523, 9.445, 24.012], [0.205, 9.542, 19.682], [3.15, 2.446, 25.501], [2.892, 7.594, 21.434], [8.351, 4.184, 23.524], [8.245, 4.124, 21.521], [0.717, 5.947, 25.537], [4.014, 1.037, 19.748], [3.158, 9.446, 25.484], [4.318, 5.89, 21.847], [0.38, 0.698, 23.729], [3.099, 0.707, 23.533], [5.413, 5.945, 19.687], [4.316, 9.554, 21.792], [1.855, 4.191, 25.119], [8.4, 2.445, 25.492], [2.586, 0.518, 16.733], [0.391, 7.694, 23.72], [6.541, 4.544, 20.62], [8.364, 7.696, 23.519], [8.118, 0.622, 21.448], [8.586, 4.195, 18.137], [9.598, 9.493, 21.86], [0.716, 9.441, 25.535], [6.974, 5.745, 18.211], [6.925, 6.639, 15.773], [4.113, 7.31, 14.869], [8.078, 0.714, 17.689], [2.002, 9.0, 18.491], [8.021, 7.259, 16.958], [7.354, 8.647, 17.815], [9.603, 1.356, 15.613], [6.677, 1.072, 15.838], [9.312, 8.021, 15.879], [2.546, 9.395, 14.034], [1.577, 0.85, 19.509], [10.426, 5.96, 15.002], [4.182, 7.65, 19.9], [3.63, 3.078, 17.244], [5.833, 4.296, 16.409], [10.176, 9.982, 17.712], [1.689, 5.029, 16.765], [3.16, 7.82, 13.564], [3.027, 10.437, 18.307], [6.632, 0.56, 19.798], [4.195, 5.657, 17.876], [4.243, 7.724, 11.938], [9.367, 5.91, 17.319], [4.704, 3.833, 14.648], [2.812, 4.423, 17.95], [7.064, 9.426, 21.676], [0.486, 10.051, 15.667]]}, "structure_after_r2SCAN": {"cell_angstrom": [10.5, 10.5, 31.0], "elements": "O Si O O O O Si O O O Si O O O Si O O Si O Si O Si O O O Si O Si Si O Si Si O O O O Si O O O O O Si O O O O O Si Si Si Si O O O O O O O O Si O O Si Si Si O O Si O Si O Hf O O O Hf Hf Hf O O O Hf Hf O O O Hf Hf O O Hf O O O O Hf O O Hf Hf Hf O O O O O O Hf O Hf O O O O O Hf O Hf Hf O Hf O Hf O O O O O O Hf O Hf O O O O O Hf Hf O O O O O Pm O Mo O O O O O O Pm O O Pm O O Mo Mo O O O O O Mo O Pm", "tags": "10101111011001011011101010001011110111000010000100101010010000010110110022222221112212211212111112211222112221112121212121212121221122121211121111111111111111111111111111", "positions_angstrom": [[8.054, 2.45, 13.712], [9.276, 6.598, 9.175], [2.134, 10.385, 11.338], [2.996, 5.014, 5.458], [8.895, 3.029, 10.437], [8.398, 8.488, 11.966], [1.122, 3.319, 13.14], [10.291, 10.168, 12.728], [1.563, 6.036, 7.189], [8.762, 6.253, 10.65], [0.875, 0.624, 11.986], [9.256, 2.443, 7.742], [2.486, 1.594, 9.182], [7.885, 10.306, 13.849], [8.118, 1.306, 7.631], [8.212, 0.559, 11.356], [4.141, 5.631, 12.585], [5.619, 5.34, 8.729], [4.487, 0.896, 11.011], [3.164, 0.479, 10.219], [10.122, 2.994, 17.85], [3.418, 9.474, 7.712], [4.095, 3.043, 12.27], [8.483, 7.932, 8.656], [5.731, 1.228, 13.357], [4.455, 5.193, 6.161], [5.246, 6.572, 5.798], [1.819, 4.564, 6.525], [7.089, 1.195, 14.258], [4.248, 5.209, 7.819], [5.216, 1.924, 11.995], [10.522, 2.993, 10.431], [2.345, 4.151, 13.762], [10.401, 3.75, 14.132], [0.328, 7.123, 9.121], [6.703, 6.51, 12.264], [8.648, 9.975, 12.467], [0.736, 3.796, 11.647], [0.644, 3.569, 9.03], [4.739, 2.2, 7.875], [10.146, 8.079, 6.747], [4.772, 8.794, 7.136], [8.294, 6.86, 12.099], [6.522, 4.073, 8.21], [7.016, 1.912, 6.597], [3.622, 9.763, 9.315], [6.17, 6.789, 8.257], [6.466, 2.56, 11.191], [5.922, 2.996, 7.119], [5.887, 7.631, 6.883], [7.747, 1.862, 10.514], [8.675, 8.676, 7.231], [1.305, 1.695, 13.17], [8.685, 10.321, 7.28], [0.274, 1.425, 10.732], [0.257, 4.085, 6.422], [2.465, 3.141, 7.046], [9.197, 6.296, 13.271], [2.119, 8.528, 7.565], [7.323, 1.287, 9.046], [10.026, 3.853, 7.876], [3.101, 0.407, 6.979], [5.366, 3.873, 5.859], [5.207, 6.448, 11.676], [0.922, 7.451, 7.628], [9.141, 2.919, 14.823], [8.486, 4.02, 15.827], [9.201, 5.213, 8.276], [3.944, 4.23, 13.352], [5.277, 5.586, 10.284], [3.167, 1.871, 7.727], [7.318, 8.254, 6.393], [10.224, 2.953, 23.757], [8.869, 9.957, 25.218], [3.618, 6.453, 25.228], [8.868, 6.452, 25.219], [10.237, 6.452, 23.75], [7.567, 4.7, 24.856], [10.236, 9.954, 23.749], [2.261, 9.876, 20.957], [2.12, 4.377, 19.073], [7.136, 7.941, 20.021], [2.322, 8.202, 24.857], [7.574, 8.203, 24.849], [2.277, 6.488, 20.961], [8.81, 1.217, 23.267], [6.419, 2.955, 25.285], [0.588, 2.963, 19.696], [8.871, 8.282, 21.096], [3.56, 4.695, 23.276], [9.854, 4.684, 19.651], [2.314, 1.205, 24.864], [9.535, 6.45, 21.672], [4.729, 2.924, 21.613], [5.016, 10.177, 17.997], [7.147, 3.468, 18.145], [6.04, 9.725, 19.991], [1.166, 2.953, 25.287], [6.089, 4.7, 23.472], [6.055, 2.981, 19.888], [3.313, 4.781, 21.14], [4.984, 6.453, 23.755], [0.841, 4.7, 23.474], [6.429, 6.458, 25.277], [1.852, 7.094, 13.494], [9.997, 2.949, 21.565], [3.573, 8.205, 23.273], [6.088, 1.207, 23.473], [4.972, 2.954, 23.764], [2.142, 3.022, 21.244], [3.248, 1.319, 21.149], [4.618, 4.623, 19.559], [6.43, 9.952, 25.279], [7.468, 2.842, 21.306], [6.099, 8.205, 23.461], [9.872, 1.186, 19.676], [7.567, 1.206, 24.856], [10.029, 8.408, 19.518], [4.984, 9.955, 23.757], [0.634, 10.019, 19.473], [3.61, 2.956, 25.245], [3.357, 8.109, 21.179], [8.811, 4.694, 23.268], [8.685, 4.625, 21.263], [1.177, 6.456, 25.281], [4.434, 1.534, 19.499], [3.618, 9.956, 25.229], [4.767, 6.405, 21.607], [0.84, 1.207, 23.474], [3.559, 1.217, 23.278], [5.873, 6.442, 19.386], [4.782, 10.037, 21.543], [2.316, 4.7, 24.864], [8.861, 2.955, 25.236], [2.844, 0.866, 16.474], [0.851, 8.204, 23.464], [7.0, 5.066, 20.342], [8.824, 8.205, 23.263], [8.546, 1.115, 21.197], [8.915, 4.601, 17.875], [10.04, 9.992, 21.603], [1.176, 9.95, 25.28], [7.386, 6.22, 17.882], [7.303, 7.102, 15.45], [4.3, 7.489, 14.766], [8.526, 1.107, 17.506], [2.442, 9.442, 18.365], [8.456, 7.664, 16.596], [7.89, 9.105, 17.428], [9.792, 1.589, 15.467], [6.95, 1.364, 15.826], [9.851, 8.312, 15.546], [2.722, 9.597, 14.004], [1.991, 1.342, 19.259], [10.766, 6.122, 14.8], [4.644, 8.129, 19.638], [4.087, 3.495, 17.062], [6.178, 4.734, 16.196], [10.552, 10.366, 17.526], [2.136, 5.41, 16.476], [3.357, 8.039, 13.475], [3.406, 10.902, 18.056], [7.076, 1.034, 19.531], [4.653, 6.098, 17.578], [4.454, 7.917, 11.864], [9.738, 6.206, 16.932], [4.974, 4.119, 14.528], [3.256, 4.87, 17.696], [7.506, 9.91, 21.417], [0.8, 10.385, 15.472]]}, "notes_on_the_results": {"known_limit": "Where our DFT code holds a lanthanide's 4f shell in the core, it uses pslibrary's PAW files with an added f projector. That projector was set by agreement with VASP, so a repeat in VASP isn't wholly independent. "}, "run_times": ["melt and quench of 2 cells with the learned potential PET-MAD, 64 runs (170 atoms): 2,472 to 7,018 s each on 4 vCPUs (AMD EPYC, Intel Xeon).", "r²SCAN relaxation in our DFT code, 126 runs (170 atoms): 130 to 1,284 s each on 16 vCPUs (AMD EPYC, Intel Xeon).", "HSE06 single point in our DFT code, 4 runs (170 atoms): 498 to 1,972 s each on 16 vCPUs (AMD EPYC, Intel Xeon)."]}